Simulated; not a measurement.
{"material": "amorphous SiO₂/largely crystalline HfO₂ with an oxide layer of 75% Th and 25% Al", "family": "dipole layers between amorphous silica and largely crystalline hafnia", "design": {"dopant": "Th", "codopant": "Al", "share": 25}, "added_cations_1e14_per_cm2": {"Al": 1.81, "Th": 5.44}, "method": "Learned potentials made this structure. NEP89 quenched the two films, and PET-MAD relaxed them, and then, with every mass set to 25 u, melted the middle of the stack at 5000 K, held it at 3200 K for 4.5 ps, cooled it to 1400 K in 9 ps and then to 100 K, and relaxed it. r²SCAN at 500 eV (PAW, Γ point, dipole correction) then relaxed it for up to 12 steps, towards 0.12 eV/Å. Atoms tagged 0 stayed where the potentials put them, and those tagged 2 moved as one body. The undoped stacks' and crystalline oxides' values were calculated beforehand in the DFT code, with the same PAW files. A threshold shift is the vacuum step of a blank, which is the same stack with a layer of HfO₂, less this stack's.", "check_against_measurements": "This method missed its check: for six elements, differences between mean shifts were 0.32 V off, where 0.25 was allowed and predicting no change gives 0.44. That supports a large change's direction, and not its size. The other quantities are unchecked. Measured with Al alone, in other stacks: +40 mV for each 10¹⁴/cm² (Suarez-Segovia et al., IEEE Electron Device Letters), and +0.12 V for 0.56 nm of its oxide (Zheng et al., IEEE Transactions on Electron Devices, 2022). No measured shift was compared for Th.", "limits": "There is no silicon channel, gate metal or fixed charge, and the layer was put at the interface by hand. The potentials have no explicit long-range electrostatics. PET-MAD's energies favour large dipoles more than r²SCAN's do, so it probably exaggerates differences between layers. The slab's free faces can set its gap. The melt's height is fixed by an assumed volume for each oxide, which the added thickness mostly repeats.", "note": "This is one small glass. Its step scatters from glass to glass by 0.6 to 1.2 V, depending on the layer, so only the mean of many is a prediction. A state's shares are as the DFT code divides it among the atoms, and another division would give other shares.", "zero_of_the_shifts": "The blank only adds HfO₂ to HfO₂, which should shift nothing, yet its vacuum step lies 0.26 ± 0.05 V from that of the stack with no layer, for an unknown cause. So the zero of these shifts is unsure by about that much, and those from the blank were mostly more negative than the measured ones. This layer's mean shift is negative from the blank and positive from the stack with no layer, so the calculation doesn't show which way it moves a threshold.", "threshold_shift_of_all_cells_V": {"mean": -0.252, "standard_error": 0.064, "cells": 127, "mean_from_the_stack_with_no_layer": 0.019}, "r2SCAN": {"vacuum_step_hafnia_less_silica_eV": -1.864, "slab_gap_eV": 4.301, "highest_filled_state_shares": {"Si": 0.01, "O": 0.92, "Hf": 0.01, "Al": 0.01, "Th": 0.05}, "lowest_empty_state_shares": {"Si": 0.02, "O": 0.4, "Hf": 0.19, "Al": 0.0, "Th": 0.39}, "threshold_shift_V": 0.011, "largest_force_left_eV_per_angstrom": 0.993, "dopants": {"Al": {"effective_coordination_number": 3.91, "oxygen_bond_angstrom": 1.747, "share_of_its_oxygens_on_Si": 0.38, "share_of_its_oxygens_on_Hf": 0.38}, "Th": {"effective_coordination_number": 5.31, "oxygen_bond_angstrom": 2.331, "share_of_its_oxygens_on_Si": 0.52, "share_of_its_oxygens_on_Hf": 0.48}}, "Si_O_Si_bridges": 40, "oxygens_on_one_Si": 16, "O_O_bonds": 0}, "structure_from_the_learned_potentials": {"cell_angstrom": [10.5, 10.5, 29.0], "elements": "Si Si Si O O O O O Si O O O O O O O O O Si O Si O O O Si O O O O O Si O Si O O Si Si O Si Si Si O O O Si O O O Si O O Si O Si Si O O O O O O O O Si O O O Si Si O Si Si Hf O O Hf Hf O Hf O O O O O O Hf O Hf O Hf Hf O O Hf Hf O O O O Hf O O Hf O O O O Hf Hf Hf O Hf O O O O O Hf O O O O O Hf O Hf Hf O Hf O O O Hf O Hf O O O O O Hf O O O Al O O Th O Th O O O O O O O O O Th Th Al O O Th Th O", "tags": "10100011001001011011010010101011010110001111011001101101000110010101100012212221222112122222121212221112112111221111212111212122111122222121112111111111111111111111111", "positions_angstrom": [[4.386, 8.224, 11.102], [5.356, 6.507, 5.766], [5.52, 1.619, 9.112], [4.18, 5.397, 5.605], [1.628, 4.806, 5.533], [1.114, 8.47, 7.7], [4.885, 2.663, 10.157], [3.672, 6.901, 11.74], [8.049, 5.33, 5.977], [6.78, 2.412, 8.43], [7.673, 10.156, 12.184], [6.089, 2.103, 5.914], [2.906, 4.525, 7.829], [3.194, 2.109, 13.93], [0.042, 10.028, 5.901], [9.524, 4.435, 11.782], [5.295, 9.01, 12.198], [6.75, 5.894, 5.172], [3.082, 5.564, 9.069], [5.931, 6.446, 13.663], [1.043, 8.726, 6.107], [5.32, 7.923, 9.796], [2.514, 9.02, 5.548], [9.442, 9.755, 8.234], [0.527, 1.694, 9.502], [4.476, 9.098, 7.452], [3.247, 9.27, 10.644], [7.927, 3.803, 6.486], [1.047, 0.742, 15.261], [8.487, 1.21, 6.683], [8.253, 5.151, 10.99], [9.844, 1.213, 10.496], [0.017, 8.71, 8.857], [1.397, 7.124, 12.8], [3.513, 2.834, 5.892], [1.645, 7.016, 14.438], [0.49, 3.742, 11.614], [0.571, 7.324, 5.447], [4.574, 1.642, 6.265], [4.758, 7.742, 8.286], [4.703, 2.614, 13.439], [8.029, 6.64, 11.533], [5.895, 0.357, 10.012], [1.898, 0.884, 9.917], [0.358, 5.767, 5.886], [0.819, 3.238, 10.088], [0.662, 9.125, 10.278], [5.62, 6.753, 7.348], [9.351, 6.058, 8.412], [1.864, 5.901, 10.144], [8.786, 4.996, 9.46], [4.083, 9.208, 5.871], [4.368, 5.107, 9.972], [2.196, 6.194, 11.725], [9.804, 0.37, 7.105], [9.694, 7.388, 9.221], [4.896, 7.964, 5.146], [0.142, 5.61, 7.507], [4.504, 1.344, 7.87], [6.808, 4.367, 11.024], [1.745, 4.682, 12.279], [0.369, 1.413, 7.81], [4.37, 0.25, 5.447], [5.223, 4.053, 10.875], [9.456, 5.36, 5.151], [0.707, 5.824, 15.066], [3.315, 7.041, 8.452], [1.866, 10.06, 10.845], [5.045, 9.314, 16.59], [8.207, 6.273, 7.298], [3.06, 4.377, 6.206], [7.349, 2.369, 6.894], [2.703, 7.813, 18.197], [9.908, 5.184, 23.797], [6.412, 7.99, 23.853], [8.254, 10.073, 19.714], [1.162, 9.142, 23.422], [9.91, 10.434, 23.798], [8.159, 3.891, 23.426], [8.468, 2.208, 13.938], [1.16, 7.672, 22.031], [1.158, 5.147, 21.839], [2.909, 5.184, 23.793], [10.085, 9.036, 20.144], [7.945, 8.284, 19.095], [2.91, 1.308, 22.323], [1.025, 1.152, 18.102], [8.162, 9.141, 23.426], [6.407, 2.741, 23.854], [6.409, 1.305, 22.328], [1.16, 3.892, 23.421], [8.158, 2.42, 22.04], [8.282, 3.263, 19.29], [2.911, 6.558, 22.323], [8.116, 5.135, 19.676], [4.668, 10.397, 21.84], [6.381, 6.029, 20.143], [2.911, 7.994, 23.848], [4.665, 5.148, 21.841], [4.66, 3.891, 23.424], [9.594, 7.839, 16.6], [2.922, 6.516, 20.123], [1.102, 10.292, 19.663], [8.161, 7.671, 22.037], [9.906, 6.136, 20.201], [9.164, 9.736, 14.528], [8.159, 5.144, 21.843], [9.592, 2.146, 18.286], [9.8, 7.649, 18.613], [9.3, 5.846, 15.939], [4.663, 7.672, 22.035], [9.908, 1.305, 22.326], [4.298, 1.555, 18.298], [7.571, 4.676, 15.662], [9.122, 0.068, 17.831], [8.76, 5.865, 17.948], [8.159, 10.395, 21.844], [2.469, 2.504, 18.431], [6.409, 5.182, 23.8], [9.84, 1.124, 20.121], [0.584, 3.565, 18.804], [3.123, 6.408, 14.791], [1.158, 10.397, 21.839], [10.261, 9.688, 16.125], [9.913, 7.993, 23.849], [4.583, 0.09, 19.663], [4.664, 9.142, 23.424], [1.158, 2.42, 22.032], [1.296, 5.184, 19.745], [1.331, 8.533, 14.987], [4.963, 0.238, 15.744], [1.142, 6.462, 18.21], [6.411, 6.555, 22.327], [4.661, 2.422, 22.034], [9.909, 6.556, 22.325], [6.41, 10.432, 23.802], [2.911, 10.434, 23.792], [2.742, 3.224, 16.597], [2.908, 2.744, 23.847], [5.506, 4.194, 18.008], [4.623, 5.359, 19.414], [2.76, 1.171, 20.198], [9.91, 2.743, 23.851], [0.937, 8.996, 17.974], [8.443, 3.146, 15.36], [6.486, 0.696, 20.117], [2.976, 9.222, 19.585], [9.545, 0.757, 12.755], [5.891, 8.159, 15.829], [1.519, 3.538, 14.801], [10.047, 3.7, 15.931], [4.257, 6.552, 17.837], [3.431, 8.915, 16.579], [8.031, 2.182, 16.806], [5.355, 1.28, 12.835], [5.297, 3.271, 14.831], [4.619, 3.861, 12.39], [5.439, 9.587, 18.143], [3.034, 4.037, 19.609], [2.818, 10.351, 14.435], [7.471, 7.98, 13.208], [6.054, 0.116, 11.717], [0.549, 2.644, 12.825], [8.721, 6.739, 14.354], [5.788, 2.324, 16.836], [5.287, 5.925, 15.52], [1.627, 10.339, 12.44]]}, "structure_after_r2SCAN": {"cell_angstrom": [10.5, 10.5, 29.0], "elements": "Si Si Si O O O O O Si O O O O O O O O O Si O Si O O O Si O O O O O Si O Si O O Si Si O Si Si Si O O O Si O O O Si O O Si O Si Si O O O O O O O O Si O O O Si Si O Si Si Hf O O Hf Hf O Hf O O O O O O Hf O Hf O Hf Hf O O Hf Hf O O O O Hf O O Hf O O O O Hf Hf Hf O Hf O O O O O Hf O O O O O Hf O Hf Hf O Hf O O O Hf O Hf O O O O O Hf O O O Al O O Th O Th O O O O O O O O O Th Th Al O O Th Th O", "tags": "10100011001001011011010010101011010110001111011001101101000110010101100012212221222112122222121212221112112111221111212111212122111122222121112111111111111111111111111", "positions_angstrom": [[4.344, 8.238, 11.012], [5.356, 6.507, 5.766], [5.525, 1.614, 9.093], [4.18, 5.397, 5.605], [1.628, 4.806, 5.533], [1.114, 8.47, 7.7], [4.862, 2.646, 10.131], [3.464, 7.015, 11.626], [8.049, 5.33, 5.977], [6.78, 2.412, 8.43], [7.702, 9.948, 12.027], [6.089, 2.103, 5.914], [2.906, 4.525, 7.829], [3.214, 1.834, 13.67], [0.042, 10.028, 5.901], [9.443, 4.233, 11.765], [5.165, 9.08, 12.145], [6.75, 5.894, 5.172], [3.044, 5.567, 9.044], [5.546, 6.519, 13.24], [1.043, 8.726, 6.107], [5.36, 7.857, 9.794], [2.514, 9.02, 5.548], [9.442, 9.755, 8.234], [0.528, 1.682, 9.457], [4.476, 9.098, 7.452], [3.335, 9.296, 10.336], [7.927, 3.803, 6.486], [0.902, 0.254, 14.955], [8.487, 1.21, 6.683], [8.241, 5.067, 10.983], [9.853, 1.132, 10.415], [0.017, 8.71, 8.857], [1.21, 7.025, 12.642], [3.513, 2.834, 5.892], [1.528, 6.665, 14.232], [0.438, 3.625, 11.55], [0.571, 7.324, 5.447], [4.574, 1.642, 6.265], [4.758, 7.742, 8.286], [4.69, 2.464, 13.302], [8.142, 6.532, 11.613], [5.952, 0.326, 9.925], [1.926, 0.916, 9.862], [0.358, 5.767, 5.886], [0.757, 3.224, 10.0], [0.691, 9.132, 10.257], [5.62, 6.753, 7.348], [9.351, 6.058, 8.412], [1.748, 5.885, 10.008], [8.795, 4.986, 9.456], [4.083, 9.208, 5.871], [4.271, 5.104, 10.018], [2.069, 6.161, 11.575], [9.804, 0.37, 7.105], [9.689, 7.391, 9.224], [4.896, 7.964, 5.146], [0.142, 5.61, 7.507], [4.504, 1.344, 7.87], [6.75, 4.374, 10.985], [1.684, 4.622, 12.132], [0.369, 1.413, 7.81], [4.37, 0.25, 5.447], [5.17, 4.037, 10.856], [9.456, 5.36, 5.151], [0.371, 5.575, 14.655], [3.315, 7.041, 8.452], [1.974, 10.039, 10.682], [5.165, 9.042, 16.251], [8.207, 6.273, 7.298], [3.06, 4.377, 6.206], [7.349, 2.369, 6.894], [2.779, 7.304, 17.789], [9.969, 4.667, 23.434], [6.472, 7.474, 23.489], [8.315, 9.576, 19.368], [1.223, 8.625, 23.058], [9.971, 9.917, 23.435], [8.22, 3.374, 23.063], [8.563, 1.761, 13.64], [1.221, 7.155, 21.668], [1.219, 4.63, 21.476], [2.97, 4.667, 23.43], [10.136, 8.505, 19.825], [7.989, 7.81, 18.728], [2.971, 0.791, 21.96], [1.166, 0.606, 17.75], [8.223, 8.624, 23.063], [6.468, 2.224, 23.49], [6.47, 0.788, 21.965], [1.22, 3.375, 23.058], [8.218, 1.903, 21.676], [8.449, 2.683, 18.955], [2.972, 6.041, 21.96], [8.001, 4.53, 19.302], [4.729, 9.88, 21.477], [6.433, 5.724, 19.872], [2.972, 7.477, 23.485], [4.726, 4.631, 21.478], [4.721, 3.374, 23.06], [9.572, 7.32, 16.31], [2.95, 6.079, 19.757], [1.184, 9.748, 19.309], [8.222, 7.154, 21.674], [9.92, 5.565, 19.818], [9.19, 9.177, 14.205], [8.22, 4.628, 21.48], [9.747, 1.611, 17.944], [9.816, 7.117, 18.323], [9.113, 5.377, 15.684], [4.724, 7.155, 21.672], [9.969, 0.788, 21.963], [4.486, 1.228, 18.031], [7.517, 3.892, 15.535], [9.239, -0.47, 17.537], [8.675, 5.363, 17.654], [8.22, 9.878, 21.48], [2.572, 2.018, 18.142], [6.47, 4.665, 23.437], [9.961, 0.583, 19.778], [0.702, 3.022, 18.506], [2.88, 5.709, 14.518], [1.219, 9.88, 21.476], [10.275, 9.183, 15.852], [9.974, 7.476, 23.486], [4.682, -0.341, 19.302], [4.725, 8.625, 23.061], [1.219, 1.904, 21.669], [1.346, 4.694, 19.367], [1.422, 8.118, 14.93], [5.002, -0.005, 15.477], [1.21, 5.912, 17.799], [6.472, 6.038, 21.964], [4.722, 1.905, 21.67], [9.97, 6.04, 21.962], [6.471, 9.915, 23.439], [2.972, 9.917, 23.428], [2.745, 2.731, 16.326], [2.969, 2.227, 23.484], [6.038, 3.772, 18.139], [4.708, 4.984, 19.152], [2.832, 0.659, 19.848], [9.971, 2.226, 23.487], [0.988, 8.444, 17.673], [8.632, 2.574, 15.109], [6.572, 0.244, 19.808], [3.12, 8.745, 19.132], [9.734, 0.379, 12.552], [6.042, 7.985, 15.408], [1.694, 3.482, 14.54], [10.14, 3.312, 15.676], [4.364, 5.997, 17.454], [3.604, 8.492, 16.265], [8.21, 1.537, 16.472], [5.561, 1.306, 12.686], [5.166, 3.114, 14.725], [4.553, 3.806, 12.363], [5.642, 9.254, 17.78], [3.152, 3.612, 19.208], [2.85, 10.096, 14.297], [7.332, 7.917, 13.158], [6.128, 0.064, 11.61], [0.61, 2.481, 12.7], [7.867, 6.206, 14.474], [6.011, 2.088, 16.616], [5.489, 5.636, 15.048], [1.794, 10.174, 12.292]]}, "run_times": ["melt and quench of 2 cells with the learned potential PET-MAD, 64 runs (167 atoms): 3,600 to 5,682 s each on 4 vCPUs (AMD EPYC).", "r²SCAN relaxation, 127 runs (167 atoms): 162 to 1,112 s each on 16 vCPUs (AMD EPYC, Intel Xeon).", "HSE06 single point, 4 runs (167 atoms): 688 to 862 s each on 16 vCPUs (AMD EPYC, Intel Xeon)."]}